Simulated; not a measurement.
{"property": "XPS core-level shifts at a defect", "host": "wurtzite GaN", "formula": "GaN", "space_group": "P6_3mc", "defect": "an interstitial Au", "symbol": "Au_i(+1)", "charge": 1, "series": ["Core-level shifts of Au in wurtzite GaN", "Core-level shifts of the host's atoms around an interstitial guest in wurtzite GaN"], "method": "Every value is calculated by DFT, and not measured, in the plane-wave PAW program VASP 6.6.1. The cell has 156 sites, on a lattice from r²SCAN in our DFT code, with one mean-value k-point, a cutoff of 410 eV, a finer grid for the density than usual and the PAW files Au, Ga_d_GW and N. The start is the lowest state of this charge in an earlier search of many sites, shapes and spins, in r²SCAN and HSE06. Its relaxation is in the meta-GGA r²SCAN, as a closed shell. That state's bonds, charges and core levels are used to choose at most three atoms, within 5.5 Å of the defect. On that structure, r²SCAN, the screened hybrid HSE06 and the GGA PBEsol give each one's binding energy as the difference of two total energies (ΔSCF), without and with a whole core hole. Its electron leaves the cell, the valence electrons relax, and the atoms and the other core electrons are held. The hole has no spin, and there is no spin–orbit coupling. Such an energy holds a constant of the PAW file, so only its shift is given, from a reference in the same supercell. Our own code aligns each cell with the perfect one by its far atoms' core levels, and takes out the potential of a charged defect's images, as Kumagai and Oba's point charges (Phys. Rev. B 89, 195205) in the crystal's calculated static permittivity. Bader charges are from critic2, with the smooth valence density summed in the whole density's basins, so they can differ from all-electron ones. The warm-ups start from neutral atoms' density, which in a charged cell draws a harmless warning from VASP's mixer (BRMIX).", "definitions": "A positive shift is to a higher binding energy. It's that between two peaks of one sample, with one Fermi level, in the limit of few defects. A defect that moves the Fermi level also moves all the peaks together, which isn't counted. A charged defect's own potential is counted, with no screening by free carriers or by a nearby defect of the other sign. The initial-state part is from the Kohn–Sham core level in the ground state, and the screening part is the rest, which is negative where the electrons screen the hole better than at the reference. The final state is the one that an SCF with a closed shell reached, and there are no satellites, widths or intensities. Few atoms lie beside a dilute defect, so a shift doesn't show that its peak could be seen. A small v is a vacancy.", "lab_check": "This method missed its lab check, whose mark was a mean miss of 25%. On 36 shifts of a host's atom with one or two known bonds changed, r²SCAN's mean miss was 0.63 eV, or 56% of the measured shifts' mean size (59% in HSE06 and 52% in PBEsol). Of the 34 that were measured at 0.3 eV or more, it gave 33 the right sign and 1 almost no shift, but it gave the smaller shift of Si–H in silicon the wrong sign. All are lines of O, C, Si, Ge or As, so no metal's line was checked, and none was measured at a lone defect in a bulk crystal. They are of the same bond at a surface, at an interface or in a film, where its strain, screening and charge differ. Our shift was too large in 13 of the 14 where our defect was charged (mostly O–H), and too small in 15 of the 22 where it was neutral. On 6 shifts between two forms of a guest, mostly in heavily doped or implanted samples, r²SCAN's mean miss was 2.55 eV (89%), with every sign right. Most of that miss is from two shifts in SiO₂ between forms of opposite charge, which it made about 2.5 times too large.", "known_error": "In our tests in r²SCAN, a cell about twice as large moved 35 shifts at 16 charged defects by a mean 0.02 eV (1.5% of their mean size) and at most 0.08, and 12 shifts at 6 neutral ones by a mean 0.04 eV (6%) and at most 0.15, at a deep defect in silicon. A cutoff of 600 eV with harder PAW files for the light elements moved 20 shifts by a mean 0.01 eV (0.7%). Like atoms' core levels in the perfect cells differ by up to 0.04 eV, and mostly by under 0.01, so a shift of under 0.1 eV means little. Searching 47 defects again, with three times the random moves, found a state that was over 0.1 eV lower at 5 of their 154 stable charges (3%), all in oxides.", "notes": ["Au's PAW file holds its 5s and 5p shells frozen. It wasn't tested, but in our tests on gas molecules such files made W's and Pt's 4f shifts 31 and 4% larger than all-electron ΔSCF's in PySCF."], "lines": [{"line": "Au 4f", "atom": "Au2", "which": "the defect's own Au", "neighbours_in_r²SCAN": "2 N at 1.97 to 2.04 Å and 4 Ga at 2.26 to 2.73 Å", "Bader_charge_in_r²SCAN_e": 0.05, "against": "the line of Au_Ga(-2) in the same crystal", "shift_eV": {"r²SCAN": 3.85, "HSE06": 3.9, "PBEsol": 3.63}, "agreement_between_methods": "The three methods agree on the sign. They span 0.27 eV, or 7% of their mean size.", "parts_in_r²SCAN_eV": {"initial_state": 3.88, "screening": -0.03}, "alignment_and_images_included_in_r²SCAN_eV": 1.08, "reference_sites_in_r²SCAN": [{"neighbours": "4 N at 2.18 to 2.31 Å", "Bader_charge_e": 0.13}]}, {"line": "Ga 2p", "atom": "Ga1", "which": "part of the defect itself, on no site of Ga's own or sharing one", "neighbours_in_r²SCAN": "3 N at 1.87 to 2.05 Å, 1 Au at 2.26 Å and 2 Ga at 2.53 Å", "Bader_charge_in_r²SCAN_e": 1.49, "against": "the line of Ga in the perfect crystal", "shift_eV": {"r²SCAN": 1.19, "HSE06": 1.27, "PBEsol": 1.14}, "agreement_between_methods": "The three methods agree on the sign. They span 0.13 eV, or 11% of their mean size.", "parts_in_r²SCAN_eV": {"initial_state": 1.52, "screening": -0.33}, "alignment_and_images_included_in_r²SCAN_eV": 0.47, "reference_sites_in_r²SCAN": [{"neighbours": "4 N at 1.95 Å", "Bader_charge_e": 1.61}]}, {"line": "N 1s", "atom": "N5", "which": "the N whose bonds the defect changes most, or one of several such, which is on or near a site of its own, 2.0 Å from the nearest part of the defect", "neighbours_in_r²SCAN": "3 Ga at 1.90 to 2.04 Å and 1 Au at 1.97 Å", "Bader_charge_in_r²SCAN_e": -1.44, "against": "the line of N in the perfect crystal", "shift_eV": {"r²SCAN": 0.04, "HSE06": 0.04, "PBEsol": 0.09}, "agreement_between_methods": "The three methods agree that it's within 0.1 eV of zero. They span 0.05 eV.", "parts_in_r²SCAN_eV": {"initial_state": 0.19, "screening": -0.15}, "alignment_and_images_included_in_r²SCAN_eV": 0.46, "reference_sites_in_r²SCAN": [{"neighbours": "4 Ga at 1.95 Å", "Bader_charge_e": -1.61}]}], "structure_in_r²SCAN": {"shape": "One Ga lies between the sites, with 3 N at 1.87 to 2.05 Å, 1 Au at 2.26 Å and 2 Ga at 2.53 Å. One Au lies between the sites, with 2 N at 1.97 to 2.04 Å and 4 Ga at 2.26 to 2.73 Å. A 4-fold site of Ga is empty, 1.24 Å from the Ga and 1.06 Å from the Au. Those two atoms are 2.26 Å apart.", "largest_force_eV_per_Å": 0.03, "triplet_above_the_closed_shell_at_this_structure_and_k_point_eV": 3.12, "nearest_and_most_shifted_atoms": {"columns": "atom, x, y and z (Å from the defect's middle), Bader charge (e), and initial-state shift (eV; Au 4f, Ga 2p and N 1s) from its own site in the perfect crystal, or for one of the defect's own atoms from its reference", "rows": ["Ga1 -0.538 0.311 -0.982 +1.49 +1.52", "Au2 0.609 -0.350 0.847 +0.05 +3.88", "N3 -1.910 -0.937 -0.725 -1.58 +0.49", "N4 -0.136 2.122 -0.719 -1.58 +0.50", "N5 -0.079 0.041 2.654 -1.44 +0.19", "N6 1.794 -1.034 -0.664 -1.44 +0.51", "N7 -0.118 0.070 -2.974 -1.66 +1.18", "Ga8 1.667 -0.963 2.988 +1.59 +0.64", "Ga9 -0.055 2.127 -2.679 +1.59 +0.80", "Ga10 -1.871 -1.011 -2.685 +1.60 +0.80", "Ga11 1.578 -2.801 0.136 +1.62 +0.39", "Ga12 3.219 0.029 0.138 +1.62 +0.39", "N13 1.560 -2.742 2.128 -1.59 +0.36", "N14 3.157 0.017 2.135 -1.59 +0.37", "Ga15 1.594 -0.918 -2.554 +1.62 +0.49", "Ga16 -1.705 2.865 0.138 +1.62 +0.39", "Ga17 -0.080 0.053 -5.054 +1.61 +0.76"]}, "references": {"Au_Ga(-2)": "One Au lies on a 4-fold site of Ga, with 4 N at 2.18 to 2.31 Å."}, "primitive_cell_Å": ["3.1839 0.0000 0.0000", "-1.5920 2.7574 0.0000", "0.0000 0.0000 5.1846"], "supercell_matrix": [[3, -1, 1], [-2, -3, 2], [1, -2, -2]], "nearest_image_Å": 12.6}, "run_times": ["r²SCAN relaxation in VASP, with core levels and a triplet's single point, 2 runs (156 to 157 atoms): 956 to 1,143 s each on 16 vCPUs (AMD EPYC).", "r²SCAN relaxation of the perfect cell in VASP, with core levels (156 atoms): 701 s on 16 vCPUs (AMD EPYC).", "r²SCAN single point in VASP, and its Bader charges in critic2, 3 runs (156 to 157 atoms): 605 to 891 s each on 16 vCPUs (AMD EPYC).", "r²SCAN single points without a core hole and with each, in VASP, from a semilocal warm-up, 4 runs (156 to 157 atoms): 833 to 2,353 s each on 16 vCPUs (AMD EPYC).", "HSE06 single point without a core hole, in VASP, from a semilocal warm-up, 3 runs (156 to 157 atoms): 2,410 to 3,015 s each on 16 vCPUs (AMD EPYC).", "HSE06 single point with a core hole, in VASP, from a semilocal warm-up, 6 runs (156 to 157 atoms): 1,786 to 3,225 s each on 16 vCPUs (AMD EPYC, Intel Xeon).", "PBEsol single points without a core hole and with each, in VASP, from a semilocal warm-up, 4 runs (156 to 157 atoms): 486 to 995 s each on 16 vCPUs (AMD EPYC, Intel Xeon).", "PBEsol single point without a core hole, in VASP, from a semilocal warm-up (156 atoms): 181 s on 16 vCPUs (Intel Xeon)."]}